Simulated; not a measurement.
{"formula": "Fr2PaF6", "space_group": "P-3m1", "property": "relaxed structure and formation energy", "method": {"name": "r²SCAN", "program": "dft", "known_error": "On compounds of Pa to Cm in our tests, with or without rVV10, it missed over 50 measured formation enthalpies by 0.07 to 0.08 eV per atom and 147 volumes by 2.2% on average."}, "notes": ["The values with spin–orbit coupling rest on a further run, with no atom moved and the spins started along c. All the others leave it out. With Pa to Cm we haven't tested the coupling's effect on the formation energy against measurement, and it can differ much between functionals and between programs.", "The hull is built from a list of measured and predicted phases of these elements, in the same method. Most of those were relaxed by a learned potential and then loosely by DFT, which in a few left the potential's cell as it was.", "Our list of phases has no other structure of this formula, so none was compared.", "Nearly all the compounds of Fr from which the hull is built are copies of like elements' compounds, so a missing competing phase is likelier than usual.", "Few compounds of Pa have been made, so a missing competing phase is likelier than usual.", "A partly filled 5f shell has several states in r²SCAN, and a calculation can end in one that is up to 0.1 eV per atom above the lowest, with another gap and another ranking of the magnetic orders.", "The moments on protactinium are the spins alone, without the orbital moment, which opposes the spin and is usually as large or larger. The real moments on protactinium, and their order, may be quite different, or they may vanish.", "Francium and protactinium have no stable isotopes, so this crystal is radioactive.", "With spin–orbit coupling a gap in r²SCAN is usually too narrow, so it needn't be nearer the real one than the gap without.", "r²SCAN can choose the wrong magnetic order, or give one to a crystal that really has none."], "caution": "Some of these results are doubtful; see the notes after them.", "values": {"formation_energy_eV_per_atom": -3.654, "energy_above_hull_meV_per_atom": 0, "band_gap_eV": 1.75, "gap_is_direct": false, "least_direct_gap_eV": 1.77, "density_g_per_cm3": 6.56, "volume_Å3_per_atom": 22.26, "magnetic_order": "ferromagnetic", "kind_of_order_is_decided_in_this_method": false, "net_moment_μB_per_formula_unit": 1.0, "formation_energy_with_spin_orbit_eV_per_atom": -3.653, "band_gap_with_spin_orbit_eV": 1.53, "dimensions_of_bonding": 3, "is_polar": false, "nearest_neighbours_Å": {"Pa–F": 2.2, "Fr–F": 3.13}, "neighbours": {"Fr": "12 F (3 at 3.13, 3 at 3.37 and 6 at 3.41 Å) [FrF₁₂ anticuboctahedron]", "Pa": "6 F at 2.20 Å [PaF₆ octahedron, angles 86 to 94°]", "F": "1 Pa at 2.20 Å and 4 Fr (1 at 3.13, 1 at 3.37 and 2 at 3.41 Å)"}, "lowest_mixture_of_other_formulas": [{"formula": "Fr3PaF8", "space_group": "I4/mmm", "share_of_atoms": 0.859, "formation_energy_eV_per_atom": -3.588, "structure_is_by_analogy": true}, {"formula": "Fr2Pa6F25", "space_group": "P6/mmm", "share_of_atoms": 0.124, "formation_energy_eV_per_atom": -4.011, "structure_is_by_analogy": true}, {"formula": "Pa", "share_of_atoms": 0.017}], "energy_above_that_mixture_meV_per_atom": -75}, "structure": {"cell": {"a": 6.778, "c": 5.035}, "sites": [["Fr", "2d", "1/3", "2/3", 0.2981], ["Pa", "1a", 0, 0, 0], ["F", "6i", 0.1584, 0.8416, 0.7669]], "relaxed_in": "r²SCAN", "before_relaxation": {"source": "a guess, made by putting other elements into another crystal's structure, with its cell estimated from like compounds, by learned potentials and a fit to DFT's volumes", "space_group": "P-3m1", "cell": {"a": 6.75, "c": 5.018}, "sites": [["Fr", "2d", "1/3", "2/3", 0.2944], ["Pa", "1a", 0, 0, 0], ["F", "6i", 0.1617, 0.8383, 0.7642]]}}, "notes_on_the_results": {"notes": ["DFT reaches this structure both by itself and after a learned potential has taken the relaxation's first steps. No distortion of lower symmetry was looked for, except any that an order of spins or orbitals brings, so the crystal may be unstable against one.", "Another state ties with parallel spins, which are shown by convention.", "The lowest orders that were compared lie within 1 meV per magnetic atom of each other, so in this method the crystal would order only below about 10 K, if at all, unless other pairs of spins couple more strongly.", "The formation energy is relative to bcc Fr (a calculated form, as the solid has never been made), tetragonal Pa and F₂ molecules.", "The relaxed crystal is itself among the listed phases, one built by analogy with a form of Cs₂PaF₆.", "The magnetic order is undecided, since the lowest states are too close to rank with confidence.", "The gap depends on the order: in r²SCAN and on the same k-points, another state, with opposed spins and no net moment, has a gap that is 0.06 eV wider.", "The band gap is indirect, from K to Γ. Both edges of the gap belong to the majority spin. The least direct gap within one spin lies at Γ. r²SCAN puts the filled 5f levels of protactinium too high and the empty ones too low, so the real gap may be much wider than r²SCAN's, as it was by 1.5 to 2 eV in our tests of three dioxides."]}, "run_times": {"relaxation_and_ground_state": ["The learned potential PET-MAD, first guess at the structure, which DFT may not use (9 atoms): 12 s on 4 vCPUs (AMD EPYC).", "r²SCAN single point, 10 runs: from 3 s (9 atoms, 36 k-points, light settings) to 81 s (9 atoms, 288 k-points, spin-polarised) on 4 vCPUs, summing to 3.7 min.", "r²SCAN single point (18 atoms, 144 k-points, spin-polarised): 46 s on 16 vCPUs (Intel Xeon).", "r²SCAN relaxation, 3 runs (9 atoms, spin-polarised): from 46 s (36 k-points, 4 steps) to 2.8 min (60 k-points, 8 steps) on 4 vCPUs (Intel Xeon), summing to 4.4 min.", "r²SCAN single point with band energies (9 atoms, 288 k-points, bands at 50 k-points, spin-polarised): 12 s on 16 vCPUs (AMD EPYC).", "r²SCAN single point with band energies, 2 runs (9 atoms, spin-polarised): 13 s (36 k-points, bands at 11 k-points) and 26 s (288 k-points, bands at 6 k-points) on 4 vCPUs (AMD EPYC).", "r²SCAN+SOC single point with band energies (9 atoms, 36 k-points, bands at 11 k-points): 91 s on 4 vCPUs (Intel Xeon).", "r²SCAN+SOC single point with band energies (9 atoms, 36 k-points, with a search for the band edges over many further k-points): 51 s on 16 vCPUs (AMD EPYC).", "Together these used 71 vCPU-minutes."]}}